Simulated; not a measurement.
{"formula": "CoC6O2N6H8", "space_group": "C2/m", "property": "infrared spectrum", "method": {"name": "r²SCAN+rVV10, from the harmonic vibrations at Γ and the Born charges, with those charges from Berry phases, and with the electronic permittivity in HSE06", "program": "dft", "known_error": "In our tests of r²SCAN on 200 measured infrared and Raman lines of 41 crystals, half of the frequencies were within 1.6% and nine in ten within 7%, soft ones worst, but no intensity was compared with a measurement; none of those tests was on a magnet."}, "notes": ["In our tests HSE06's electronic permittivity was 5% below the measured one in MnO, and 7 to 25% below PBEsol+U's in four oxides.", "By symmetry, the optical modes are 19Ag + 14Bg, seen in Raman spectra alone; and 14Au + 19Bu, seen in infrared spectra alone.", "Only a few kinds of bond are examined in naming a mode's motion, so it may also stretch others.", "The lines are at their harmonic, transverse frequencies, and a negative one is imaginary. Stability away from Γ wasn't calculated. Intensities are areas, averaged over directions and for a mole of the formula as it's written. A relative one has the largest as 100, and is null where symmetry forbids the line. Brackets give the direction of the field that is absorbed. Only the main shares of the kinetic energy are given.", "Harmonic stretches of bonds to H lie several per cent above the real ones.", "The remaining notes are on the crystal's structure and ground state.", "Without a U, the gap in r²SCAN+rVV10 of a compound with moments on an open d shell can be several times too narrow.", "r²SCAN+rVV10 can choose the wrong magnetic order, or give one to a crystal that really has none."], "caution": "Some of these results are doubtful; see the notes after them.", "values": {"infrared_active_lines": 33, "strongest_line_cm-1": 3308, "its_intensity_km_per_mol": 4407, "total_intensity_km_per_mol": 11709, "highest_polar_longitudinal_frequency_cm-1": 3367, "lines": [{"frequency_cm-1": -22, "symmetry": "Bg", "relative_intensity": null, "raman_active": true, "kinetic_energy": "O 51%, N 33%"}, {"frequency_cm-1": 76, "symmetry": "Au (∥ b)", "relative_intensity": 0, "raman_active": false, "kinetic_energy": "H 48%, C 44%", "motion": "turns CH₄O groups"}, {"frequency_cm-1": 80, "symmetry": "Bg", "relative_intensity": null, "raman_active": true, "kinetic_energy": "N 71%, C 26%"}, {"frequency_cm-1": 82, "symmetry": "Bu (⊥ b)", "relative_intensity": 0, "raman_active": false, "kinetic_energy": "N 61%, C 23%"}, {"frequency_cm-1": 89, "symmetry": "Ag", "relative_intensity": null, "raman_active": true, "kinetic_energy": "C 43%, N 29%, O 16%"}, {"frequency_cm-1": 110, "symmetry": "Au (∥ b)", "relative_intensity": 0, "raman_active": false, "kinetic_energy": "O 65%", "motion": "shifts CH₄O groups"}, {"frequency_cm-1": 121, "symmetry": "Bg", "relative_intensity": null, "raman_active": true, "kinetic_energy": "C 63%, H 36%", "motion": "turns CH₄O groups"}, {"frequency_cm-1": 130, "symmetry": "Bu (⊥ b)", "relative_intensity": 0, "raman_active": false, "kinetic_energy": "C 46%, H 21%"}, {"frequency_cm-1": 132, "symmetry": "Ag", "relative_intensity": null, "raman_active": true, "kinetic_energy": "C 48%, N 40%", "motion": "shifts C₂N₃ groups"}, {"frequency_cm-1": 136, "symmetry": "Au (∥ b)", "relative_intensity": 0, "raman_active": false, "kinetic_energy": "H 52%, N 29%, C 17%"}, {"frequency_cm-1": 143, "symmetry": "Bg", "relative_intensity": null, "raman_active": true, "kinetic_energy": "H 87%", "motion": "turns CH₄O groups"}, {"frequency_cm-1": 155, "symmetry": "Au (∥ b)", "relative_intensity": 0, "raman_active": false, "kinetic_energy": "N 53%, H 26%", "motion": "turns C₂N₃ groups"}, {"frequency_cm-1": 164, "symmetry": "Ag", "relative_intensity": null, "raman_active": true, "kinetic_energy": "N 62%, C 29%"}, {"frequency_cm-1": 182, "symmetry": "Bg", "relative_intensity": null, "raman_active": true, "kinetic_energy": "N 47%, O 35%"}, {"frequency_cm-1": 186, "symmetry": "Bg", "relative_intensity": null, "raman_active": true, "kinetic_energy": "N 69%, C 25%", "motion": "turns C₂N₃ groups"}, {"frequency_cm-1": 194, "symmetry": "Ag", "relative_intensity": null, "raman_active": true, "kinetic_energy": "C 40%, N 36%, O 19%"}, {"frequency_cm-1": 203, "symmetry": "Bu (⊥ b)", "relative_intensity": 1, "raman_active": false, "kinetic_energy": "N 56%, Co 21%, C 16%"}, {"frequency_cm-1": 223, "symmetry": "Au (∥ b)", "relative_intensity": 3, "raman_active": false, "kinetic_energy": "Co 47%, N 35%"}, {"frequency_cm-1": 227, "symmetry": "Ag", "relative_intensity": null, "raman_active": true, "kinetic_energy": "N 45%, C 26%, O 21%"}, {"frequency_cm-1": 247, "symmetry": "Bu (⊥ b)", "relative_intensity": 2, "raman_active": false, "kinetic_energy": "Co 27%, C 27%, N 22%"}, {"frequency_cm-1": 253, "symmetry": "Bu (⊥ b)", "relative_intensity": 0, "raman_active": false, "kinetic_energy": "N 58%, Co 23%", "motion": "bends C₂N₃ groups"}, {"frequency_cm-1": 269, "symmetry": "Bu (⊥ b)", "relative_intensity": 0, "raman_active": false, "kinetic_energy": "Co 42%, N 35%"}, {"frequency_cm-1": 277, "symmetry": "Au (∥ b)", "relative_intensity": 0, "raman_active": false, "kinetic_energy": "N 56%, Co 22%, C 19%", "motion": "turns C₂N₃ groups"}, {"frequency_cm-1": 279, "symmetry": "Ag", "relative_intensity": null, "raman_active": true, "kinetic_energy": "N 95%", "motion": "bends C₂N₃ groups"}, {"frequency_cm-1": 371, "symmetry": "Ag", "relative_intensity": null, "raman_active": true, "kinetic_energy": "O 75%"}, {"frequency_cm-1": 399, "symmetry": "Bu (⊥ b)", "relative_intensity": 2, "raman_active": false, "kinetic_energy": "O 65%, Co 18%", "motion": "stretches Co–O"}, {"frequency_cm-1": 490, "symmetry": "Bg", "relative_intensity": null, "raman_active": true, "kinetic_energy": "C 77%, N 20%", "motion": "bends C₂N₃ groups"}, {"frequency_cm-1": 494, "symmetry": "Au (∥ b)", "relative_intensity": 0, "raman_active": false, "kinetic_energy": "C 73%, N 24%", "motion": "bends C₂N₃ groups"}, {"frequency_cm-1": 517, "symmetry": "Bu (⊥ b)", "relative_intensity": 2, "raman_active": false, "kinetic_energy": "C 61%, N 39%", "motion": "bends C₂N₃ groups"}, {"frequency_cm-1": 522, "symmetry": "Bg", "relative_intensity": null, "raman_active": true, "kinetic_energy": "C 81%, N 19%", "motion": "bends C₂N₃ groups"}, {"frequency_cm-1": 528, "symmetry": "Ag", "relative_intensity": null, "raman_active": true, "kinetic_energy": "C 60%, N 39%", "motion": "bends C₂N₃ groups"}, {"frequency_cm-1": 530, "symmetry": "Au (∥ b)", "relative_intensity": 0, "raman_active": false, "kinetic_energy": "C 81%, N 19%", "motion": "bends C₂N₃ groups"}, {"frequency_cm-1": 681, "symmetry": "Bu (⊥ b)", "relative_intensity": 1, "raman_active": false, "kinetic_energy": "C 69%, N 30%", "motion": "bends C₂N₃ groups"}, {"frequency_cm-1": 686, "symmetry": "Ag", "relative_intensity": null, "raman_active": true, "kinetic_energy": "C 68%, N 31%", "motion": "bends C₂N₃ groups"}, {"frequency_cm-1": 763, "symmetry": "Bg", "relative_intensity": null, "raman_active": true, "kinetic_energy": "H 95%", "motion": "bends CH₄O groups"}, {"frequency_cm-1": 763, "symmetry": "Au (∥ b)", "relative_intensity": 6, "raman_active": false, "kinetic_energy": "H 95%", "motion": "bends CH₄O groups"}, {"frequency_cm-1": 978, "symmetry": "Bu (⊥ b)", "relative_intensity": 4, "raman_active": false, "kinetic_energy": "N 83%, C 16%", "motion": "stretches C–N symmetrically"}, {"frequency_cm-1": 979, "symmetry": "Ag", "relative_intensity": null, "raman_active": true, "kinetic_energy": "N 82%, C 17%", "motion": "stretches C–N symmetrically"}, {"frequency_cm-1": 1034, "symmetry": "Ag", "relative_intensity": null, "raman_active": true, "kinetic_energy": "C 48%, O 46%", "motion": "stretches C–O"}, {"frequency_cm-1": 1040, "symmetry": "Bu (⊥ b)", "relative_intensity": 7, "raman_active": false, "kinetic_energy": "C 48%, O 46%", "motion": "stretches C–O"}, {"frequency_cm-1": 1132, "symmetry": "Ag", "relative_intensity": null, "raman_active": true, "kinetic_energy": "H 86%", "motion": "bends CH₄O groups"}, {"frequency_cm-1": 1133, "symmetry": "Bu (⊥ b)", "relative_intensity": 1, "raman_active": false, "kinetic_energy": "H 86%", "motion": "bends CH₄O groups"}, {"frequency_cm-1": 1187, "symmetry": "Au (∥ b)", "relative_intensity": 0, "raman_active": false, "kinetic_energy": "H 79%, C 17%", "motion": "bends CH₄O groups"}, {"frequency_cm-1": 1189, "symmetry": "Bg", "relative_intensity": null, "raman_active": true, "kinetic_energy": "H 79%, C 17%", "motion": "bends CH₄O groups"}, {"frequency_cm-1": 1373, "symmetry": "Bg", "relative_intensity": null, "raman_active": true, "kinetic_energy": "N 98%", "motion": "stretches C–N antisymmetrically"}, {"frequency_cm-1": 1375, "symmetry": "Au (∥ b)", "relative_intensity": 14, "raman_active": false, "kinetic_energy": "N 97%", "motion": "stretches C–N antisymmetrically"}, {"frequency_cm-1": 1412, "symmetry": "Bu (⊥ b)", "relative_intensity": 3, "raman_active": false, "kinetic_energy": "H 83%", "motion": "bends CH₄O groups"}, {"frequency_cm-1": 1416, "symmetry": "Ag", "relative_intensity": null, "raman_active": true, "kinetic_energy": "H 83%", "motion": "bends CH₄O groups"}, {"frequency_cm-1": 1462, "symmetry": "Bu (⊥ b)", "relative_intensity": 0, "raman_active": false, "kinetic_energy": "H 90%", "motion": "bends CH₄O groups"}, {"frequency_cm-1": 1467, "symmetry": "Ag", "relative_intensity": null, "raman_active": true, "kinetic_energy": "H 91%", "motion": "bends CH₄O groups"}, {"frequency_cm-1": 1482, "symmetry": "Bg", "relative_intensity": null, "raman_active": true, "kinetic_energy": "H 97%", "motion": "bends CH₄O groups"}, {"frequency_cm-1": 1489, "symmetry": "Au (∥ b)", "relative_intensity": 1, "raman_active": false, "kinetic_energy": "H 96%", "motion": "bends CH₄O groups"}, {"frequency_cm-1": 1504, "symmetry": "Bu (⊥ b)", "relative_intensity": 0, "raman_active": false, "kinetic_energy": "H 96%", "motion": "bends CH₄O groups"}, {"frequency_cm-1": 1513, "symmetry": "Ag", "relative_intensity": null, "raman_active": true, "kinetic_energy": "H 96%", "motion": "bends CH₄O groups"}, {"frequency_cm-1": 2243, "symmetry": "Bg", "relative_intensity": null, "raman_active": true, "kinetic_energy": "C 64%, N 36%", "motion": "stretches C–N"}, {"frequency_cm-1": 2266, "symmetry": "Au (∥ b)", "relative_intensity": 96, "raman_active": false, "kinetic_energy": "C 64%, N 36%", "motion": "stretches C–N"}, {"frequency_cm-1": 2305, "symmetry": "Bu (⊥ b)", "relative_intensity": 12, "raman_active": false, "kinetic_energy": "C 66%, N 34%", "motion": "stretches C–N"}, {"frequency_cm-1": 2308, "symmetry": "Ag", "relative_intensity": null, "raman_active": true, "kinetic_energy": "C 66%, N 34%", "motion": "stretches C–N"}, {"frequency_cm-1": 2998, "symmetry": "Bu (⊥ b)", "relative_intensity": 2, "raman_active": false, "kinetic_energy": "H 97%", "motion": "stretches C–H symmetrically"}, {"frequency_cm-1": 2999, "symmetry": "Ag", "relative_intensity": null, "raman_active": true, "kinetic_energy": "H 97%", "motion": "stretches C–H symmetrically"}, {"frequency_cm-1": 3073, "symmetry": "Au (∥ b)", "relative_intensity": 0, "raman_active": false, "kinetic_energy": "H 90%", "motion": "stretches C–H antisymmetrically"}, {"frequency_cm-1": 3073, "symmetry": "Bg", "relative_intensity": null, "raman_active": true, "kinetic_energy": "H 90%", "motion": "stretches C–H antisymmetrically"}, {"frequency_cm-1": 3134, "symmetry": "Ag", "relative_intensity": null, "raman_active": true, "kinetic_energy": "H 91%", "motion": "stretches C–H antisymmetrically"}, {"frequency_cm-1": 3135, "symmetry": "Bu (⊥ b)", "relative_intensity": 0, "raman_active": false, "kinetic_energy": "H 91%", "motion": "stretches C–H antisymmetrically"}, {"frequency_cm-1": 3308, "symmetry": "Bu (⊥ b)", "relative_intensity": 100, "raman_active": false, "kinetic_energy": "H 93%", "motion": "stretches O–H"}, {"frequency_cm-1": 3311, "symmetry": "Ag", "relative_intensity": null, "raman_active": true, "kinetic_energy": "H 93%", "motion": "stretches O–H"}]}, "structure": {"cell": {"a": 11.84, "b": 7.31, "c": 6.358, "beta": 120}, "sites": [["Co", "2a", 0, 0, 0], ["C", "4i", 0.23, 0, 0.8824], ["C", "8j", 0.0838, 0.3456, 0.3516], ["O", "4i", 0.1853, 0, 0.0535], ["N", "4i", 0.3763, 0, 0.5326], ["N", "8j", 0.0533, 0.2012, 0.2634], ["H", "4i", 0.1444, 0, 0.7016], ["H", "4i", 0.2581, 0, 0.222], ["H", "8j", 0.2119, 0.3774, 0.0946]], "relaxed_in": "r²SCAN+rVV10", "starting_structure": "a measured one from the Crystallography Open Database"}, "ground_state": {"method": "r²SCAN+rVV10", "program": "dft", "energy_above_hull_meV_per_atom": 290, "magnetic_order": "ferromagnetic", "kind_of_order_is_decided_in_this_method": false}, "notes_on_the_results": {"notes": ["The second strongest line, at 2266 cm⁻¹, is 96% as strong as the strongest, so a small error could make them change places.", "The Born charges, as means over directions and each element's atoms, are 2.18 for Co, 0.93 for C, −1.19 for O, −1.14 for N and 0.18 for H. A line's dipole needn't follow from the mean Born charges, since their principal values run from 1.47 to 2.58 for Co, from 0.09 to 3.03 for C, from −1.53 to −0.78 for O, from −3.30 to −0.32 for N and from −0.15 to 1.51 for H.", "The lowest vibration at Γ, at 22i cm⁻¹, is too near zero to tell whether the crystal would distort.", "The remaining notes are on the crystal's structure and ground state.", "Its volume ends 6% smaller than in the measured structure from which it began. The calculation leaves out thermal and zero-point expansion.", "The magnetic order is undecided, since the lowest states are too close to rank with confidence.", "The gap depends on the order: in r²SCAN+rVV10 and on the same k-points, another state, with opposed spins and no net moment, has a gap that is 0.27 eV wider."]}, "run_times": {"this_property": ["r²SCAN+rVV10 finite-difference Γ-point phonons with their ground state (23 atoms, 72 k-points, spin-polarised): 10 min on 16 vCPUs (Intel Xeon).", "r²SCAN+rVV10 single point with Berry-phase polarisation, 41 runs (23 atoms, 5×5×5 k-mesh, spin-polarised): 8 to 54 s each on 16 vCPUs, summing to 21 min.", "HSE06 single point (23 atoms, 24 k-points, spin-polarised): 29 s on 16 vCPUs (Intel Xeon).", "HSE06 DFPT permittivity and Born charges with their ground state (23 atoms, 24 k-points, further k-points of its own for the field's response, spin-polarised): 3.8 min on 32 vCPUs (Intel Xeon).", "Together these used 11 vCPU-hours."]}}